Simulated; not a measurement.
{"material": "amorphous Al₇₇Y₂₃ oxide", "nominal_atomic_percent": {"Al": 30.8, "O": 60.0, "Y": 9.2}, "how_its_cells_were_made": "The learned potential PET-MAD-S 1.6 cooled 6 melts of about 100 atoms (starting temperature 3400 to 4100 K) at 76 to 90 K/ps, with its pressure corrected to DFT's, to 45% of their starting temperature, and then to 300 K in a few ps. VASP, in r²SCAN+rVV10 without spin, then relaxed each glass's atoms and volume at 0 K. Springs kept the hot anions from pairing. So fast a quench leaves more disorder than a real glass has, and the composition may really crystallise or unmix.", "cells": 6, "density": {"method": "The volume that VASP's r²SCAN+rVV10 gave after the learned potential's quench.", "known_error": "It was 4% from the measured density (root mean square) in 45 oxide glasses and dense films.", "g_per_cm3": 3.66}, "thermal_conductivity": {"method": "Calculated by the harmonic theory of Allen and Feldman, in r²SCAN+rVV10 without spin, by our plane-wave PAW DFT code. That relaxed each cell's atoms again at its volume, to 0.003 eV/Å, and found its force constants by perturbation theory, at 500 eV and Γ. They were interpolated to 4×4×4 wavevectors, with the long-ranged forces of the Born charges. A mode's diffusivity sums its couplings to the others by the heat flux, and we gave that sum's delta function a Gaussian's standard deviation of 1.4 meV, which is four spacings of the lower half of the modes. The modes have Bose–Einstein statistics, and the structure is frozen at every temperature. Anharmonicity, the long free paths of sound waves, any electrons' heat and a film's interfaces are left out.", "known_error": "It usually reads low, and it failed its check on films. For about 55 bulk oxide glasses at room temperature, it gave a median 0.8 of the measured value, and 0.65 to 1.1 for eight in ten. About a quarter of those were measured as diffusivities, which we multiplied by our own heat capacities. For 19 oxide and nitride films the median was 0.8 too, but that range was 0.5 to 1.6, and it predicted the changes between one laboratory's films no better than assuming none. In–Zn and In–Ga–Zn oxides read 0.45 to 0.75, and no oxide of Hf or Zr could be checked. Other temperatures are nearly unchecked, and the cold values can be much lower still, as Si₃N₄'s was at 100 K.", "numerical_tests": "In tests on three to fourteen oxide cells each, other k-points, a higher cutoff or HSE06 moved the value at 300 K by under 2%. Twice the atoms moved Al₂O₃'s by 2%, and SiO₂'s by −1 ± 8%. VASP's force constants, with our own sum, agreed within 3% in two cells.", "at_300_k_w_per_m_k": 1.16, "its_standard_error_over_the_cells": 0.02, "by_cell_at_300_k_w_per_m_k": {"1": 1.17, "2": 1.13, "3": 1.08, "4": 1.19, "5": 1.24, "6": 1.17}, "thermal_diffusivity_at_300_k_mm2_per_s": 0.491, "by_temperature_w_per_m_k": {"100 K": 0.483, "150 K": 0.733, "200 K": 0.922, "250 K": 1.06, "300 K": 1.16, "400 K": 1.3, "500 K": 1.37, "600 K": 1.42}}, "minimum_thermal_conductivity": {"method": "Cahill and Pohl's formula, for comparison, with the speeds of sound from Voigt's averages of VASP's r²SCAN+rVV10 elastic constants. For those a learned potential proposed how the ions follow a strain.", "known_error": "For about 75 oxides and nitrides, the value at 300 K was a median 1.0 times the measured one, and 0.7 to 1.6 for eight in ten. Such cells' Young's moduli average about a fifth under the measured ones, so the speeds are probably a tenth low.", "longitudinal_and_transverse_speeds_km_per_s": [6.76, 3.74], "at_300_k_w_per_m_k": 1.2, "at_high_temperature_w_per_m_k": 1.5}, "thermodynamics": {"method": "Our harmonic sums over the same r²SCAN+rVV10 modes of our DFT code, at constant volume.", "known_error": "They weren't checked against measurements. They leave out anharmonicity, expansion, the glass transition and the configurational entropy.", "heat_capacity_j_per_g_k": {"100 K": 0.213, "150 K": 0.354, "200 K": 0.475, "250 K": 0.572, "300 K": 0.648, "400 K": 0.751, "500 K": 0.813, "600 K": 0.851}, "vibrational_entropy_at_300_k_j_per_k_and_mole_of_atoms": 15.2, "zero_point_energy_mev_per_atom": 84.0}, "vibrations": {"method": "Our sums over the same harmonic r²SCAN+rVV10 modes and Allen–Feldman diffusivities of our DFT code, with the cells pooled. A participation ratio is 1 where all atoms share a mode's energy equally.", "known_error": "They weren't checked against measurements. In four cells of various glasses, VASP's wavenumbers agreed within about 5 cm⁻¹ (root mean square). So small a cell describes the lowest band poorly, and overstates a localised mode's participation ratio.", "columns": ["per cent of the modes", "their mean diffusivity in mm²/s", "per cent of the conductivity at 300 K", "their mean participation ratio at Γ", "per cent of the infrared intensity at Γ, by the Born charges of every cell"], "by_wavenumber_per_cm": {"0 to 100": [4.1, 0.899, 11.1, 0.2, 0.8], "100 to 200": [13.3, 0.608, 23.3, 0.34, 3.5], "200 to 300": [15.1, 0.543, 21.8, 0.48, 7.2], "300 to 400": [14.5, 0.493, 17.1, 0.48, 11.4], "400 to 500": [12.6, 0.433, 11.4, 0.43, 11.1], "500 to 600": [10.6, 0.341, 6.3, 0.39, 16.9], "600 to 700": [10.2, 0.288, 4.2, 0.33, 18.6], "700 to 800": [9.3, 0.264, 2.8, 0.27, 17.5], "800 to 900": [7.4, 0.242, 1.6, 0.2, 9.4], "900 to 1000": [2.8, 0.199, 0.4, 0.09, 3.4], "1000 to 1100": [0.1, 0.076, 0.0, 0.02, 0.2]}}, "dielectric_response": {"method": "Perturbation theory in r²SCAN+rVV10 by our DFT code, on a shifted 2×2×2 mesh, with the ions' part from the harmonic modes at Γ. One soft mode can dominate that part in a cell, so these are medians over every cell.", "known_error": "These weren't themselves checked against measurements. In 356 oxide cells both constants were a median 2% above those of a method in VASP, whose static constant erred by about 25% against measured oxides. That one was 1.6 to 1.8 times too high for five of nine films with much La or Zr, and only 0.4 to 0.6 of the four highest measured constants, those of Nb₂O₅, SrTa₂O₆, LaLuO₃ and a bismuth borate.", "electronic_dielectric_constant": 3.04, "static_dielectric_constant": 11.0, "mean_born_charges_e": {"Al": 2.74, "O": -1.95, "Y": 3.6}}, "run_times": ["r²SCAN+rVV10 relaxation, perturbation theory with a field and Allen–Feldman sums in our DFT code, 6 runs (100 atoms): 347 to 443 s each on 16 vCPUs (AMD EPYC)."]}